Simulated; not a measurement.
{"formula": "MgSiP2", "space_group": "Pna2_1", "property": "point defect", "of": {"defect": "Mg vacancy"}, "method": {"name": "HSE06 supercell at one k-point, with the atoms held where r²SCAN left them after a search in PBEsol, and corrected for its size", "program": "VASP 6.6.1, with our DFT code for the band gap and the permittivities, and pydefect 0.10.1 for the correction"}, "notes": ["Charges from +2 to −2 were calculated, in a supercell of 64 atoms whose images lie 12.2 Å apart. There, at one mean-value k-point, away from Γ, VASP relaxed 31 defect structures with PBEsol, and then, with r²SCAN, the best at each charge that the defect held. A relaxation stops, often at its first step in the second functional, once it is predicted to gain under 4 meV more in the first or 8 meV in the second, and that gain is counted. One that runs out of steps may have up to 50 meV left. The size correction (after Kumagai and Oba) uses a static permittivity of 9.7 to 10.4 by axis.", "VASP then ran HSE06 on six of the defect's structures and on the perfect cell, with the atoms held. Those are the states that were stable in r²SCAN or might become so, and the hybrid hasn't tested any other charge. The valence-band top is the perfect cell's highest level, moved by r²SCAN's step from its k-point to the true top, and the gap of 2.5 eV is HSE06's by our DFT code.", "At a charge of 0 or above, the vacancy's holes can bond the anions around it in many ways. So further starting structures brought those anions together, or moved one towards the empty site. The most promising new structures, if any, were also relaxed in r²SCAN, and count where it finds them clearly lower. A still lower one isn't ruled out.", "The remaining notes are on the crystal's structure and ground state.", "The gap in r²SCAN is typically 20 to 30% too narrow, by our tests."], "caution": "Some of these results are doubtful; see the notes after them.", "values": {"host_band_gap_eV": 2.54, "stable_charges": [2, 0, -1, -2], "further_charges_may_be_stable": true, "transition_levels": [{"charges": "+2/0", "above_valence_band_eV": 0.58, "below_conduction_band_eV": 1.97}, {"charges": "0/-1", "above_valence_band_eV": 0.63, "below_conduction_band_eV": 1.92}, {"charges": "-1/-2", "above_valence_band_eV": 1.07, "below_conduction_band_eV": 1.48}]}, "structure": {"cell": {"a": 6.574, "b": 8.04, "c": 6.349}, "sites": [["Mg", "4a", 0.0881, 0.1205, 0], ["Si", "4a", 0.0694, 0.626, 0.0038], ["P", "4a", 0.0524, 0.6072, 0.3593], ["P", "4a", 0.1029, 0.1458, 0.3997]], "relaxed_in": "r²SCAN", "starting_structure": "a calculated one from the Alexandria database"}, "ground_state": {"method": "r²SCAN", "program": "our DFT code", "energy_above_hull_meV_per_atom": 0, "magnetic_order": "none"}, "notes_on_the_results": {"notes": ["As the Fermi level rises through the gap, the defect's charge goes from +2 to 0, then −1, then −2. (+2/0) lies 0.58 eV above the valence-band top and 1.97 eV below the conduction-band bottom. It takes more than one electron at once (negative U), and there the charge +1 lies 0.14 eV higher. (0/−1) lies 0.63 eV above the valence-band top and 1.92 eV below the conduction-band bottom. (−1/−2) lies 1.07 eV above the valence-band top and 1.48 eV below the conduction-band bottom.", "Counting from the valence-band top, the study from r²SCAN's energies, in the same gap, has (+2/−1) at 0.60 eV; (−1/−2) at 1.16 eV. Not all of that study's levels are settled.", "At a charge of −2, its 4 nearest P (at first 2.53 to 2.56 Å away) move about 0.15 Å inwards. At a charge of −1, with one unpaired electron and 62% of the atoms' spin on one P, its 4 nearest P (at first 2.53 to 2.56 Å away) move about 0.1 Å inwards. At a charge of 0, with two unpaired electrons and 65% of the atoms' spin on two P, its 4 nearest P (at first 2.53 to 2.56 Å away) move by up to 0.2 Å outwards and 0.2 Å inwards. At a charge of +2, one P atom nearby moves 2.7 Å, into the empty site, and then has 3 P at 2.27 to 2.32 Å.", "Each charge's spin was chosen at a k-point that splits degenerate levels, and in PBEsol unless another came close there, so a higher one may be the true one. At a charge of +2 it has in effect become P on Mg's site beside a vacancy of P. No barrier to that change was calculated, so a plain vacancy may persist, with other levels. Only the nearest neighbours are listed, so longer bonds may be left out.", "The study in r²SCAN has these doubts, which the hybrid hasn't tested. With the Fermi level at the valence-band top, Si on Mg's site and a distant vacancy of Si together cost 1.8 eV less, so there this vacancy may turn into such a pair.", "HSE06 often makes so wide a gap too narrow, by a few tenths of an eV or, in the widest, by over 2 eV, so levels may lie further from one edge or both than is given, and one just inside the true gap may be missed.", "Another form of this crystal is 2 meV per atom lower, so this one may be unstable to a distortion that this supercell can't hold."], "on_the_method": {"known_error": "This sort of defect wasn't checked systematically, but donors' levels deeper than 0.1 eV were 0.3 eV from measured ones on average, and anion vacancies' 0.5 eV."}}, "run_times": {"this_property": ["Our DFT code, r²SCAN single point (16 atoms, 36 k-points): 12 s on 4 vCPUs (AMD EPYC).", "Our DFT code, HSE06 single point with band energies (16 atoms, 36 k-points, bands at 6 k-points): 2.0 min on 16 vCPUs (AMD EPYC).", "Our DFT code, r²SCAN single point with band energies (16 atoms, 64 k-points, bands at 4 k-points): 15 s on 4 vCPUs (AMD EPYC).", "Our DFT code, r²SCAN DFPT Γ-point phonons, permittivity and Born charges with their ground state (16 atoms, 48 k-points, 180-point k-mesh for the density and further k-points of its own for the field's response): 90 s on 16 vCPUs (AMD EPYC).", "pydefect, finite-size charge corrections, 35 runs: 2 to 3 s each on 4 vCPUs, summing to 73 s.", "Its runs, timed or not, include those on the perfect crystal, and the semilocal search for the defect's structures."]}}